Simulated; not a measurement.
{"formula": "Ge4TeSe3", "space_group": "R3m", "property": "quasiparticle band gap", "method": {"name": "G₀W₀ from HSE06, without phonons or spin–orbit coupling, but for the values that name the coupling", "program": "dft", "known_error": "In our tests on six crystals whose gaps in r²SCAN are too narrow to start from, G₀W₀ from HSE06 without spin–orbit coupling was 0.1 to 0.5 eV wider than the measured gap."}, "notes": ["For the gap with spin–orbit coupling, each band edge is moved as the coupling moves it in r²SCAN.", "The DFT code gives the quasiparticle levels, and our own scripts extrapolate them in plane waves and k-points and interpolate them onto a denser mesh of k-points.", "Coordinates of k are in the reciprocal axes of the conventional cell.", "The remaining notes are on the crystal's structure and ground state.", "The ground state's two gaps alone don't show whether spin–orbit coupling has inverted the bands."], "structure": {"cell": {"a": 7.955, "c": 10.702}, "sites": [["Ge", "3a", 0, 0, 0], ["Ge", "9b", 0.1599, 0.8401, 0.3338], ["Te", "3a", 0, 0, 0.5296], ["Se", "9b", 0.1672, 0.8328, 0.8763]], "relaxed_in": "r²SCAN+rVV10", "starting_structure": "an ordered model of a disordered alloy, made by putting other elements into a structure from the Materials Project or the Crystallography Open Database and relaxing it with the learned potential PET-OMat"}, "values": {"band_gap_eV": 0.43, "gap_type": "direct", "valence_top_at": "zone-boundary point k = (0, 0, 1.5)", "conduction_bottom_at": "zone-boundary point k = (0, 0, 1.5)", "least_direct_gap_eV": 0.43, "numerical_error_eV": 0.08, "quasiparticle_weight_at_valence_top": 0.77, "quasiparticle_weight_at_conduction_bottom": 0.78, "gap_between_the_same_states_in_HSE06_eV": 0.38, "gap_between_the_same_states_with_bare_exchange_eV": 3.1, "band_gap_with_spin_orbit_eV": 0.33, "gap_type_with_spin_orbit": "indirect, but nearly direct", "valence_top_with_spin_orbit_at": "near k = (0.06, 0.85, 0.52)", "least_direct_gap_with_spin_orbit_eV": 0.38}, "ground_state": {"method": "r²SCAN+rVV10", "program": "dft", "energy_above_hull_meV_per_atom": 65, "band_gap_eV": 0.22, "band_gap_with_spin_orbit_eV": 0.11, "magnetic_order": "none"}, "notes_on_the_results": {"notes": ["On 80 k-points, with the screening and the empty bands cut off at 100 eV, G₀W₀'s gap is an unconverged 0.30 eV. Extrapolating the mesh, from 32 and 80 points, changes that by +0.01 eV. Extrapolating the basis, by runs with harder PAW files and cutoffs of up to 260 eV on a coarser mesh, and by a remainder that is fitted to higher cutoffs in small cells, changes it by +0.12 eV. The numerical error is about ±0.08 eV, mostly from the basis.", "With the coupling, r²SCAN's least direct gap is 0.19 eV. Its bands are taken not to be inverted, since the states on the gap's two sides don't exchange their weights on the elements."]}, "run_times": {"this_property": ["G₀W₀@HSE06 quasiparticle energies with their ground state, 5 runs (8 atoms): from 14 s (2 k-points, 538 bands, 105 eV screening cutoff) to 80 s (80 k-points, 504 bands, 100 eV screening cutoff) on 16 vCPUs (AMD EPYC), summing to 3.2 min.", "G₀W₀@HSE06 quasiparticle energies with their ground state (8 atoms, 2 k-points, 504 bands, 100 eV screening cutoff): 15 s on 4 vCPUs (AMD EPYC).", "r²SCAN+rVV10 single point with band energies, 2 runs (8 atoms, 112 k-points): 10 s (bands at 3 k-points) and 17 s (bands at 14 k-points) on 4 vCPUs (Intel Xeon).", "r²SCAN single point, 2 runs (8 atoms): 5 s (54 k-points) and 8 s (200 k-points) on 4 vCPUs (AMD EPYC).", "r²SCAN single point with band energies, 6 runs (8 atoms): from 7 s (112 k-points, bands at 27 k-points) to 14 s (108 k-points, bands at 6 k-points) on 4 vCPUs, summing to 59 s.", "r²SCAN+SOC single point with band energies, 2 runs (8 atoms, 108 k-points): 12 s (bands at 6 k-points) and 14 s (with a search for the band edges over many further k-points) on 16 vCPUs (AMD EPYC).", "Together these used 65 vCPU-minutes."]}}